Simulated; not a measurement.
{"formula": "Na3Ba2US6", "space_group": "C2/m", "property": "magnetic ground state among collinear orders", "method": {"name": "r²SCAN+rVV10", "program": "dft", "known_error": "On compounds of Ce, Yb and the actinides in our tests, it told rightly whether a magnet has a net moment or is an antiferromagnet in 29 of 41, and gave moments to 30 of 43 that have no magnetic order. Its competing phases and elements may have used any of our builds. Put on one zero, their energies agreed within 0.13 meV per atom in nine of ten, but about one magnetic run in fifty ended in another state."}, "notes": ["The moments are spins alone, and a site's is that within a sphere whose radius is about 0.4 of its atom's shortest bond.", "A label such as S1 counts that element's sites, in the structure's order.", "The values with spin–orbit coupling rest on a further run, with no atom moved and the spins started along c. All the others leave it out. A small change in an actinide's spin doesn't show that the coupling matters little.", "A partly filled 5f shell has several states in r²SCAN, and a calculation can end in one that is up to 0.1 eV per atom above the lowest, with another gap and another ranking of the magnetic orders.", "The moments on uranium are the spins alone, without the orbital moment, which opposes the spin and is usually as large or larger. The real moments on uranium, and their order, may be quite different, or they may vanish.", "r²SCAN puts the filled 5f levels of uranium too high and the empty ones too low, so the real gap may be much wider than r²SCAN's.", "With spin–orbit coupling a gap in r²SCAN+rVV10 is usually too narrow, so it needn't be nearer the real one than the gap without."], "caution": "Some of these results are doubtful; see the notes after them.", "values": {"magnetic_order": "antiferromagnetic", "kind_of_order_is_decided_in_this_method": true, "net_moment_μB_per_formula_unit": 0.0, "site_moments_μB": {"U": [1.2, -1.2], "S1": [0.05, -0.05], "S2": [0.04, -0.04]}, "with_spin_orbit": {"sizes_of_spin_moments_μB": {"U": 1.1}}, "without_it_on_the_same_k_points": {"sizes_of_spin_moments_μB": {"U": 1.2}}, "list_of_orders": [{"order": "the ground state's order (spins opposed in all of the U–U pairs at 6.94 Å, none at 7.49 Å and none at 7.54 Å)", "energy_meV_per_magnetic_atom": -0.9}, {"order": "spins opposed in none of the U–U pairs at 6.94 Å, all at 7.49 Å and half at 7.54 Å", "energy_meV_per_magnetic_atom": -0.6}, {"order": "spins opposed in all of the U–U pairs at 6.94 Å, none at 7.49 Å and all at 7.54 Å", "energy_meV_per_magnetic_atom": -0.5}, {"order": "spins opposed in none of the U–U pairs at 6.94 Å, none at 7.49 Å and all at 7.54 Å", "energy_meV_per_magnetic_atom": -0.4}, {"order": "parallel spins", "energy_meV_per_magnetic_atom": 0}]}, "structure": {"cell": {"a": 7.491, "b": 13.095, "c": 6.936, "beta": 111.24}, "sites": [["Na", "2a", 0, 0, 0], ["Na", "4g", 0, 0.3458, 0], ["Ba", "4h", 0, 0.1688, 0.5], ["U", "2d", 0, 0.5, 0.5], ["S", "4i", 0.2855, 0, 0.7268], ["S", "8j", 0.2236, 0.3568, 0.7433]], "relaxed_in": "r²SCAN+rVV10", "starting_structure": "a calculated one from the Alexandria database"}, "ground_state": {"method": "r²SCAN+rVV10", "program": "dft", "energy_above_hull_meV_per_atom": 34}, "notes_on_the_results": {"notes": ["By their coarse meshes of k-points, the list's energies can be several meV off.", "The lowest orders that were compared lie within 1 meV per magnetic atom of each other, so in this method the crystal would order only below about 10 K, if at all, unless other pairs of spins couple more strongly.", "Spins are opposed in all of the U–U pairs at 6.94 Å and in none at 7.49 Å. The spins form alternating (001) layers, 6.5 Å apart. With its spins parallel, the net moment is 1.00 μB per formula unit, which counts the spin outside the spheres too.", "This is the lowest state found from seven collinear starts. The list's distances and energies, per U, are from rougher runs with fewer k-points, on the structure relaxed from parallel spins. With the full k-points, and relaxed only where that promised a gain, this state lies 0.9 meV per U below parallel spins. Relaxing this order promised next to no gain, so its structure is the one to which the parallel start relaxed. The list leaves out further states, from −0.2 up."]}}